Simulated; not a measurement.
{"formula": "C6H5BKN3", "space_group": "P-1", "property": "band gap under pressure", "method": {"name": "r²SCAN+rVV10, from cells of slightly less and more volume with the shape and atoms relaxed, at 0 K", "program": "dft", "known_error": "In our tests of r²SCAN on nine mostly stiff crystals without moments, the gap's dE/d ln V was on average 1.0 eV from the measured one and its dE/dP 7 meV per GPa, though a soft crystal's error per GPa can be many times that."}, "notes": ["The remaining notes are on the crystal's structure and ground state.", "The gap in r²SCAN+rVV10 is typically 20 to 30% too narrow, by our tests."], "structure": {"cell": {"a": 9.332, "b": 9.961, "c": 9.918, "alpha": 79.97, "beta": 68.27, "gamma": 82.68}, "sites": [["K", "2i", 0.0461, 0.1446, 0.3131], ["K", "2i", 0.3568, 0.5898, 0.622], ["B", "2i", 0.1325, 0.6433, 0.2489], ["B", "2i", 0.3646, 0.0579, 0.7524], ["C", "2i", 0.0283, 0.5169, 0.3089], ["C", "2i", 0.0468, 0.7699, 0.3309], ["C", "2i", 0.1731, 0.6794, 0.0706], ["C", "2i", 0.2335, 0.4634, 0.9541], ["C", "2i", 0.2523, 0.069, 0.9155], ["C", "2i", 0.277, 0.5689, 0.9928], ["C", "2i", 0.2846, 0.6023, 0.2869], ["C", "2i", 0.3052, 0.9468, 0.6931], ["C", "2i", 0.3568, 0.2025, 0.6583], ["C", "2i", 0.3766, 0.2361, 0.2412], ["C", "2i", 0.4372, 0.1239, 0.1782], ["C", "2i", 0.4555, 0.9858, 0.2585], ["N", "2i", -0.0088, 0.8647, 0.389], ["N", "2i", 0.0441, 0.5775, 0.6572], ["N", "2i", 0.1731, 0.0786, 0.0351], ["N", "2i", 0.2669, 0.8611, 0.6516], ["N", "2i", 0.358, 0.31, 0.5915], ["N", "2i", 0.3962, 0.5709, 0.3128], ["H", "2i", 0.064, 0.6947, 0.0509], ["H", "2i", 0.1131, 0.4519, 0.9734], ["H", "2i", 0.228, 0.7766, 0.0331], ["H", "2i", 0.3173, 0.3845, 0.9029], ["H", "2i", 0.3337, 0.2333, 0.3595], ["H", "2i", 0.3672, 0.3341, 0.1766], ["H", "2i", 0.3995, 0.5733, 0.9717], ["H", "2i", 0.3838, 0.9815, 0.3747], ["H", "2i", 0.4193, 0.9076, 0.2148], ["H", "2i", 0.4797, 0.1324, 0.0591]], "relaxed_in": "r²SCAN+rVV10", "starting_structure": "a measured one from the Crystallography Open Database"}, "values": {"gap_slope_with_pressure_meV_per_GPa": -139, "gap_slope_with_log_volume_eV": 1.31, "least_direct_gap_slope_with_log_volume_eV": 1.28, "hydrostatic_bulk_modulus_GPa": 9.4}, "ground_state": {"method": "r²SCAN+rVV10", "program": "dft", "energy_above_hull_meV_per_atom": 319, "band_gap_eV": 4.86, "magnetic_order": "none"}, "notes_on_the_results": {"notes": ["With 2% less and more volume (steps of 0.02 in ln V), and the shape and atoms relaxed, the pressure changes by +0.20 and −0.18 GPa, which is a bulk modulus of 9.4 GPa. Each 1% of volume changes a by 0.38%, b by 0.12% and c by 0.48%, and the angles too.", "The r²SCAN+rVV10 gap changes by −28 meV when squeezed and by +25 meV when stretched, so dE/d ln V is 1.31 eV and dE/dP is −139.2 meV per GPa.", "The least direct gap changes by −28 meV when squeezed and by +24 meV when stretched, so its dE/d ln V is 1.28 eV and its dE/dP is −136.2 meV per GPa."]}, "run_times": {"this_property": ["r²SCAN+rVV10 relaxation in a fixed cell, 11 runs (64 atoms, 48 k-points): from 34 s (1 step) to 3.5 min (14 steps) on 16 vCPUs, summing to 26 min.", "r²SCAN+rVV10 single point with band energies, 3 runs (64 atoms): from 20 s (12 k-points, bands at 30 k-points) to 45 s (12 k-points, bands at 72 k-points) on 16 vCPUs, summing to 88 s.", "Together these used 7.2 vCPU-hours."]}}